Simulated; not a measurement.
{"formula": "AcNpTiO6", "space_group": "P312", "property": "relaxed structure and formation energy", "method": {"name": "r²SCAN+U (U = 1 eV on Np and 1.4 eV on Ti)", "program": "dft", "known_error": "On 18 oxides and halides of Np and Pu in our tests, each left out of the fit of its elements' energies, it missed measured formation enthalpies by 0.04 eV per atom on average, but, partly against estimated enthalpies, it put some halides 0.05 to 0.27 too low."}, "notes": ["A learned potential took the relaxation's first steps, and DFT finished it. No distortion of lower symmetry was looked for, except any that an order of spins or orbitals brings, so the crystal may be unstable against one.", "The values with spin–orbit coupling rest on a further run, with no atom moved and the spins started along c. All the others leave it out.", "The hull is built from a list of measured and predicted phases of these elements, in the same method. Most of those were relaxed by a learned potential and then loosely by DFT, which in a few left the potential's cell as it was.", "The energies of the metals with a U, and of O₂, F₂ and Cl₂, each have a shift that is fitted to measured formation enthalpies.", "The formation energy is relative to fcc Ac, Np's fitted energy, Ti's fitted energy and O₂'s fitted energy.", "Our list of phases has no other structure of this formula, so none was compared.", "The moments on neptunium are the spins alone, without the orbital moment, which opposes the spin and is usually as large or larger. The real moments on neptunium, and their order, may be quite different, or they may vanish.", "Actinium and neptunium have no stable isotopes, so this crystal is radioactive.", "The formation energy isn't corrected for spin–orbit coupling.", "In our tests on NpO₂ and PuO₂, the gap in r²SCAN+U was 0.9 to 1.4 eV too narrow (against the measured gaps in McCleskey et al., J. Appl. Phys. 113, 013515, 2013).", "With spin–orbit coupling a gap in r²SCAN+U is usually too narrow, so it needn't be nearer the real one than the gap without.", "r²SCAN+U can choose the wrong magnetic order, or give one to a crystal that really has none."], "caution": "Some of these results are doubtful; see the notes after them.", "structure": {"cell": {"a": 5.484, "c": 5.277}, "sites": [["Ac", "1a", 0, 0, 0], ["Np", "1d", "1/3", "2/3", 0.5], ["Ti", "1f", "2/3", "1/3", 0.5], ["O", "6l", 0.3823, 0.0207, 0.2904]], "relaxed_in": "r²SCAN+U (U = 1 eV on Np and 1.4 eV on Ti)", "before_relaxation": {"source": "a calculated one from the Alexandria database", "space_group": "P312", "cell": {"a": 5.502, "c": 5.3}, "sites": [["Ac", "1a", 0, 0, 0], ["Np", "1d", "1/3", "2/3", 0.5], ["Ti", "1f", "2/3", "1/3", 0.5], ["O", "6l", 0.3783, 0.0181, 0.2913]]}}, "values": {"formation_energy_eV_per_atom": -3.424, "energy_above_hull_meV_per_atom": 69, "band_gap_eV": 1.44, "gap_is_direct": false, "least_direct_gap_eV": 1.56, "density_g_per_cm3": 7.34, "volume_Å3_per_atom": 15.27, "magnetic_order": "ferromagnetic", "kind_of_order_is_decided_in_this_method": false, "net_moment_μB_per_formula_unit": 2.0, "band_gap_with_spin_orbit_eV": 1.09, "dimensions_of_bonding": 3, "is_polar": false, "nearest_neighbours_Å": {"Ti–O": 1.98, "Np–O": 2.13, "Ac–O": 2.55}, "neighbours": {"Ac": "6 O at 2.55 Å [AcO₆ octahedron, angles 88 to 95°]", "Np": "6 O at 2.13 Å [NpO₆ octahedron, angles 76 to 96°]", "Ti": "6 O at 1.98 Å [TiO₆ octahedron, angles 83 to 94°]", "O": "1 Ti at 1.98 Å, 1 Np at 2.13 Å and 1 Ac at 2.55 Å"}, "shortest_distances_of_other_pairs_Å": {"Np–Ti": 3.17}, "lowest_mixture_of_other_formulas": [{"formula": "Ac2Ti2O7", "space_group": "Cmc2_1", "share_of_atoms": 0.611, "formation_energy_eV_per_atom": -3.66, "structure_is_by_analogy": true}, {"formula": "Np2O5", "space_group": "C2/c", "share_of_atoms": 0.389, "formation_energy_eV_per_atom": -3.232, "structure_is_from": "the Materials Project"}], "energy_above_that_mixture_meV_per_atom": 69}, "notes_on_the_results": {"notes": ["Another state ties with parallel spins, which are shown by convention.", "Through its 6 O, Ac shares corners with 6 Np and 6 Ti. Through its 6 O, Np shares edges with 3 Ti, and corners with 6 Ac. Through its 6 O, Ti shares edges with 3 Np, and corners with 6 Ac.", "The magnetic order is undecided, since the lowest states are too close to rank with confidence.", "The gap depends on the order: in r²SCAN+U and on the same k-points, another state, with opposed spins and no net moment, has a gap that is 0.10 eV wider.", "Occupations of the f and d shells' natural orbitals, out of 1 for each spin, with U = 1 eV on Np and 1.4 eV on Ti: Np, majority 0.99, 0.98, 0.27 × 2, 0.22, 0.09 × 2 and minority 0.21, 0.16 × 2, 0.08 × 2, 0.06, 0.01; Ti, 0.30 × 2, 0.17 × 2, 0.15 in both spins. These 5f orbitals are found without spin–orbit coupling, which would mix them, so the real states are combinations of them.", "The electrons with a U may settle in several states, and this is the lowest that a search found in this cell.", "The band gap is indirect, from A to M. Both edges of the gap belong to the majority spin. The least direct gap within one spin lies at a point near k = (0.33, 0.29, 0). Here k is in the reciprocal axes of the conventional cell."]}, "run_times": {"relaxation_and_ground_state": ["The learned potential PET-OMat, first guess at the structure, which DFT may not use (9 atoms): 5 s on 4 vCPUs (AMD EPYC).", "r²SCAN+U single point, 10 runs: from 18 s (9 atoms, 4×4×4 k-mesh, light settings) to 2.6 min (9 atoms, 7×7×7 k-mesh, spin-polarised) on 4 vCPUs (Intel Xeon), summing to 10 min.", "r²SCAN+U single point, 3 runs (spin-polarised): from 22 s (9 atoms, 81 k-points) to 61 s (36 atoms, 16 k-points, light settings) on 16 vCPUs (Intel Xeon), summing to 2.4 min.", "r²SCAN+U search for the lowest filling of the orbitals, 2 runs (9 atoms, 3×3×3 k-mesh, spin-polarised, light settings): 17 to 20 s each on 4 vCPUs (Intel Xeon).", "r²SCAN+U relaxation (9 atoms, 81 k-points, spin-polarised, 5 steps): 3.5 min on 4 vCPUs (Intel Xeon).", "r²SCAN+U single point with band energies (9 atoms, 392 k-points, bands at 67 k-points, spin-polarised): 34 s on 16 vCPUs (Intel Xeon).", "r²SCAN+U single point with band energies, 2 runs (9 atoms, spin-polarised): 32 s (4×4×4 k-mesh, bands at 15 k-points) and 90 s (392 k-points, bands at 22 k-points) on 4 vCPUs (Intel Xeon).", "r²SCAN+U+SOC single point with band energies (9 atoms, 4×4×4 k-mesh, bands at 15 k-points): 2.0 min on 4 vCPUs (Intel Xeon).", "r²SCAN+U+SOC single point with band energies (9 atoms, 4×4×4 k-mesh, with a search for the band edges over many further k-points): 2.2 min on 16 vCPUs (Intel Xeon).", "Together these used 2.6 vCPU-hours."]}}